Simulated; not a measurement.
{"formula": "ZrTa2Nb3", "space_group": "P4/mmm", "property": "optical response and colour of a metal", "method": {"name": "r²SCAN", "program": "dft", "known_error": "In our tests on 21 metals, its reflectance near 633 nm missed the measured one by 4 percentage points in the median, but by 19 to 28 in copper, TiN and AuAl₂, and in an earlier test by 38 in VN."}, "notes": ["The spectrum is that of independent particles, without local fields or spin–orbit coupling. The free electrons' damping isn't calculated, but taken as 0.1 eV. The transitions between bands are smeared by 0.1 eV, and their lifetimes, which would smooth peaks and dips, are left out.", "A reflectance is a flat surface's at normal incidence, and the colour is that of its mirror reflection in daylight. They and ε are means over polarisations. The film is free-standing and has that mean ε, and the sunlight is AM1.5G. The sphere is far smaller than the wavelength, and a value for a range is a mean over photon energy.", "The lowest plasmon is taken as the first energy at which ε₁ rises through zero with an ε₂ under 2, or under 5 if that zero is sharp. The strongest peak of energy loss can lie far higher. Over 8 eV ε₁ often grazes zero, so the plasmon can be many eV wide, and another zero could have counted. Its energy hasn't been tested against measurement."], "values": {"unscreened_plasma_energy_of_free_electrons_eV": 6.43, "least_unscreened_plasma_energy_over_polarisations_eV": 4.9, "polarisation_of_plasmon_and_onset": "across c", "lowest_plasmon_eV": 13.3, "interband_onset_eV": null, "reflectance_percent": {"450 nm": 48, "550 nm": 49, "633 nm": 60, "650 nm": 61}, "permittivity_at_633_nm": {"ε1": -6.7, "ε2": 14}, "interband_ε2": {"0.5 eV": 113, "0.75 eV": 59, "1 eV": 27, "1.25 eV": 18, "1.5 eV": 16, "2 eV": 13, "3 eV": 16, "5 eV": 16}, "plasmonic_quality_−ε1/ε2_at_633_nm": 0.48, "colour_CIELAB": {"L*": 77, "a*": 7, "b*": 3, "C*": 8}, "sunlight_absorbed_by_an_opaque_piece_percent": 31, "daylight_through_a_10_nm_film_percent": 32, "width_of_hyperbolic_range_eV": 0.0, "absorption_of_a_small_sphere_in_water_um2_per_um3": {"400 to 700 nm": 17, "700 to 1350 nm": 3.7}, "mean_interband_ε2_from_800_to_2500_nm": 38}, "structure": {"cell": {"a": 3.337, "c": 10.139}, "sites": [["Zr", "1a", 0, 0, 0], ["Ta", "2g", 0, 0, 0.3372], ["Nb", "1d", 0.5, 0.5, 0.5], ["Nb", "2h", 0.5, 0.5, 0.1841]], "relaxed_in": "r²SCAN", "starting_structure": "a calculated one from the Alexandria database"}, "ground_state": {"method": "r²SCAN", "program": "dft", "energy_above_hull_meV_per_atom": 58, "magnetic_order": "none"}, "notes_on_the_results": {"notes": ["The free electrons' plasma energy is 6.43 eV (7.1 across c and 4.9 along c). The plasmon is given for light polarised across c, where the crystal conducts best. That polarisation's ε₁ first rises through zero at 2.32 eV, but with an ε₂ of 12 that is too damped to count as a plasmon. The lowest zero that is sharp, or has little loss, is the plasmon at 13.30 eV.", "Up to 8 eV, the mean ε₂ of the transitions between bands has a local peak of 20 at 4.6 eV. For light polarised across c, the ε₂ of the transitions between bands is already over 1 at 0.3 eV, the lowest energy that is looked at, so no onset is given. A clear window, in which it stays under 1 just above the plasmon, is looked for only where the plasmon lies under 5 eV.", "At 633 nm, depending on the polarisation, it reflects 58% across c and 62% along c, a contrast of 4 points.", "The absorption of a small sphere of it in water has no strong, clear peak between 0.5 and 5 eV. The sphere's plasmon needs ε₁ near −3.5 and a small ε₂.", "From 2.80 eV to 3.31 eV, ε₁ is negative for one polarisation and positive for another, and that is the widest of several such stretches. But to count as hyperbolic it has to be larger in size than ε₂ in both, and no such range is 0.05 eV wide. Within that stretch it comes nearest at 2.96 eV, where ε is 1.6 + 16i across c and −0.29 + 15i along c."]}, "run_times": {"this_property": ["r²SCAN single point with independent-particle optics (6 atoms, 486 k-points, 106 bands, k·p interpolation between the k-points): 73 s on 4 vCPUs (AMD EPYC)."]}}